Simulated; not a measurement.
{"formula": "Sr2Ga3Ge4", "space_group": "Cmce", "property": "optical response and colour of a metal", "method": {"name": "r²SCAN", "program": "dft", "known_error": "In our tests on 21 metals, its reflectance near 633 nm missed the measured one by 4 percentage points in the median, but by 19 to 28 in copper, TiN and AuAl₂, and in an earlier test by 38 in VN."}, "notes": ["The spectrum is that of independent particles, without local fields or spin–orbit coupling. The free electrons' damping isn't calculated, but taken as 0.1 eV. The transitions between bands are smeared by 0.1 eV, and their lifetimes, which would smooth peaks and dips, are left out.", "A reflectance is a flat surface's at normal incidence, and the colour is that of its mirror reflection in daylight. They and ε are means over polarisations. The film is free-standing and has that mean ε, and the sunlight is AM1.5G. The sphere is far smaller than the wavelength, and a value for a range is a mean over photon energy.", "The lowest plasmon is taken as the first energy at which ε₁ rises through zero with an ε₂ under 2, or under 5 if that zero is sharp. The strongest peak of energy loss can lie far higher. Over 8 eV ε₁ often grazes zero, so the plasmon can be many eV wide, and another zero could have counted. Its energy hasn't been tested against measurement."], "values": {"unscreened_plasma_energy_of_free_electrons_eV": 3.92, "least_unscreened_plasma_energy_over_polarisations_eV": 2.53, "polarisation_of_plasmon_and_onset": "along a", "lowest_plasmon_eV": 13.65, "interband_onset_eV": null, "reflectance_percent": {"450 nm": 61, "550 nm": 64, "633 nm": 67, "650 nm": 67}, "permittivity_at_633_nm": {"ε1": -8.6, "ε2": 27}, "interband_ε2": {"0.5 eV": 84, "0.75 eV": 54, "1 eV": 42, "1.25 eV": 38, "1.5 eV": 38, "2 eV": 26, "3 eV": 18, "5 eV": 5.8}, "plasmonic_quality_−ε1/ε2_at_633_nm": 0.31, "colour_CIELAB": {"L*": 84, "a*": 1, "b*": 3, "C*": 3}, "sunlight_absorbed_by_an_opaque_piece_percent": 34, "daylight_through_a_10_nm_film_percent": 18, "width_of_hyperbolic_range_eV": 0.0, "absorption_of_a_small_sphere_in_water_um2_per_um3": {"400 to 700 nm": 12, "700 to 1350 nm": 3.2}, "mean_interband_ε2_from_800_to_2500_nm": 48}, "structure": {"cell": {"a": 6.162, "b": 15.57, "c": 8.086}, "sites": [["Sr", "8f", 0, 0.1128, 0.415], ["Ga", "4a", 0, 0, 0], ["Ga", "8e", 0.25, 0.282, 0.25], ["Ge", "8e", 0.25, 0.4449, 0.25], ["Ge", "8f", 0, 0.189, 0.0483]], "relaxed_in": "r²SCAN", "starting_structure": "a calculated one from the Alexandria database"}, "ground_state": {"method": "r²SCAN", "program": "dft", "energy_above_hull_meV_per_atom": 136, "magnetic_order": "none"}, "notes_on_the_results": {"notes": ["The free electrons' plasma energy is 3.92 eV (4.8 along a, 2.5 along b and 4.1 along c). The plasmon is given for light polarised along a, where the crystal conducts best. With the transitions between bands, the lowest plasmon lies at 13.65 eV, where that polarisation's ε₁ rises through zero and ε₂, with the free electrons' part, is 0.26.", "For light polarised along a, the ε₂ of the transitions between bands is already over 1 at 0.3 eV, the lowest energy that is looked at, so no onset is given. A clear window, in which it stays under 1 just above the plasmon, is looked for only where the plasmon lies under 5 eV.", "At 633 nm, by axis, ε is −16 + 20i along a, 4.1 + 32i along b and −14 + 29i along c. Depending on the polarisation, it reflects 71% along a, 59% along b and 69% along c, a contrast of 12 points.", "The absorption of a small sphere of it in water has no strong, clear peak between 0.5 and 5 eV, but rises to 75 μm² per μm³ by 5 eV. The sphere's plasmon needs ε₁ near −3.5 and a small ε₂.", "From 0.54 eV to 2.54 eV, ε₁ is negative for one polarisation and positive for another. But to count as hyperbolic it has to be larger in size than ε₂ in both, and no such range is 0.05 eV wide. Within that stretch it comes nearest at 1.00 eV, where ε is −39 + 48i along a, 18 + 29i along b and 0.52 + 53i along c."]}, "run_times": {"this_property": ["r²SCAN single point with independent-particle optics (18 atoms, 160 k-points, 80-point k-mesh for the optics, 247 bands, k·p interpolation between the k-points): 84 s on 16 vCPUs (Intel Xeon)."]}}